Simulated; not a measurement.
{"formula": "PbClF", "space_group": "P4/nmm", "property": "spin–orbit splittings at the band edges", "method": {"name": "r²SCAN with spin–orbit coupling", "program": "dft", "known_error": "In our tests on 11 semiconductors with no atom heavier than tellurium, r²SCAN's split-off energies were typically 5% under the measured ones (in Carrier and Wei, arXiv:cond-mat/0403409), while its gaps are usually too narrow, and its spin splittings have had only one test against measurement (Sakano et al., arXiv:1205.3005)."}, "notes": ["The bands, and so the gap, were made self-consistent with spin–orbit coupling, with no atom moved.", "The crystal has an inversion, which with time reversal keeps every level twofold, so no band's spins are split.", "Coordinates of k are in the reciprocal axes of the conventional cell.", "The remaining notes are on the crystal's structure and ground state.", "Without spin–orbit coupling, the gap in r²SCAN of a halide of Tl or Pb is typically about 10% too narrow.", "With spin–orbit coupling a gap in r²SCAN is usually too narrow, so it needn't be nearer the real one than the gap without."], "values": {"r²SCAN_gap_without_the_coupling_eV": 3.9, "r²SCAN_gap_with_the_coupling_eV": 3.55, "valence_top_at": "near k = (0.42, 0, 0.5)", "conduction_bottom_at": "Z", "valence_spin_splitting_meV": 0, "valence_spin_splitting_coefficient_α_eV_Å": 0, "conduction_spin_splitting_meV": 0, "conduction_spin_splitting_coefficient_α_eV_Å": 0}, "measured": ["The measured band gap is 5.2 eV, at an unstated temperature, by reflection spectroscopy, on a single crystal, taken here to be of the form with space group P4/nmm (quoted by Yedukondalu et al., arXiv:2209.01157, 2022).", "A measured gap includes the effects of vibrations and of spin–orbit coupling, which usually narrow it, and an optical one is lower again by the exciton's binding. Where the gap is indirect, a value that isn't said to be direct or indirect may be the lowest direct gap.", "Measured: band gap 5.2 eV (single crystal, reflection spectroscopy).", "Measured: optical gap 4.59 eV (single crystal, transmission edge)."], "structure": {"origin_choice": 2, "cell": {"a": 4.108, "c": 7.262}, "sites": [["Pb", "2c", 0.25, 0.25, 0.2043], ["Cl", "2c", 0.25, 0.25, 0.6502], ["F", "2a", 0.75, 0.25, 0]], "relaxed_in": "r²SCAN", "starting_structure": "a measured one from the Crystallography Open Database"}, "ground_state": {"method": "r²SCAN", "program": "dft", "energy_above_hull_meV_per_atom": 0, "magnetic_order": "none"}, "notes_on_the_results": {"notes": ["Without the coupling, neither edge is a threefold level that lies clear of the other bands, so no split-off energy is given."]}, "run_times": {"this_property": ["r²SCAN+SOC single point with band energies (6 atoms, 72 k-points, with a search for the band edges over many further k-points): 8 s on 16 vCPUs (AMD EPYC)."]}}